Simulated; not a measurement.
{"formula": "Cu2MnAl", "space_group": "Fm-3m", "property": "surface energy and work function", "of": {"face": "(1 1 1)", "terminations": ["half a plane of Cu, with Mn at 0.85 Å beneath it as cut", "half a plane of Cu, with Al at 0.85 Å beneath it as cut"]}, "method": {"name": "r²SCAN on a slab", "program": "dft", "known_error": "In our r²SCAN tests on four faces of Fe and Ni, work functions were 0.25 to 1.0 eV too low, and Fe's mean surface energy matched measurement; other magnets' are untested."}, "notes": ["Those differ slightly, which adds to the error of any difference between the runs, and can by itself fail a check.", "The slab was started in the crystal's magnetic order, and no other was tried at the face.", "The surface stress is rough: in our test on one face of a metal, it went from 0.8 to 1.9 N/m with the mesh and the thickness.", "The moments are sizes, for each element's outermost atoms, however deep those lie. Each is within a sphere whose radius is about 0.4 of its atom's shortest bond, so a change in that bond at the face changes the value by that alone.", "The cut leaves half of one plane on each side, and a face that ends in a whole plane can have very different values.", "The cut breaks 19.9 Cu–Al (2.56 Å), 19.9 Cu–Cu (2.95 Å), 19.9 Cu–Mn (2.56 Å) and 19.9 Mn–Al (2.95 Å) bonds per nm², for the two new faces together.", "The slab's two sides differ, so its energy and stress are their means, and any pair of numbers is in the order of the terminations.", "The slab is bare and stoichiometric. A learned potential (PET-OMat) chose its cut and starting positions, from which r²SCAN relaxed it, with its middle held. A reconstruction may have been missed, and no other thickness was tried.", "The remaining notes are on the crystal's structure and ground state.", "r²SCAN can give a metal moments that are too large, or that the real one lacks, and can choose the wrong order."], "structure": {"cell": {"a": 5.907}, "sites": [["Cu", "8c", 0.25, 0.25, 0.25], ["Mn", "4a", 0, 0, 0], ["Al", "4b", 0.5, 0.5, 0.5]], "relaxed_in": "r²SCAN", "starting_structure": "a measured one from the Crystallography Open Database", "slab": {"atoms": 24, "thickness_A": 10.2, "surface_cell": {"a": 4.18, "b": 7.23, "gamma": 90.0}}}, "values": {"mean_surface_energy_J_per_m2": 1.87, "work_function_eV": [3.92, 4.13], "mean_tensile_surface_stress_averaged_over_directions_N_per_m": 1.4, "outer_atoms_move_out_from_slab_middle_A": [{"Cu": -0.34}, {"Cu": -0.25}], "moment_within_spheres_of_topmost_atoms_μB": [{"Mn": 4.04}, {"Mn": 3.68}], "their_moment_within_spheres_in_the_crystal_μB": [{"Mn": 3.73}, {"Mn": 3.73}]}, "ground_state": {"method": "r²SCAN", "program": "dft", "energy_above_hull_meV_per_atom": 0, "magnetic_order": "ferromagnetic"}, "notes_on_the_results": {"notes": ["Another cut of this face gives 1.83 J/m², as the mean of its two sides.", "Another cut of this face gives 1.89 J/m²."]}, "run_times": {"this_property": ["The learned potential PET-OMat, first guess at the structure, which DFT may not use (4 atoms): 6 s on 4 vCPUs (AMD EPYC).", "The learned potential PET-OMat, screening and relaxations of candidate slabs, 3 runs (at most 96 atoms): from 20 s (1 face) to 90 s (7 faces) on 16 vCPUs, summing to 2.3 min.", "r²SCAN relaxation in a fixed cell, 6 runs (spin-polarised, cell with vacuum): from 20 s (12 atoms, 81 k-points, 4 steps) to 2.5 min (24 atoms, 45 k-points, 5 steps) on 16 vCPUs (AMD EPYC), summing to 5.8 min.", "r²SCAN single point, 7 runs (spin-polarised): from 18 s (12 atoms, 169 k-points, cell with vacuum) to 2.2 min (24 atoms, 104 k-points, cell with vacuum) on 16 vCPUs (AMD EPYC), summing to 8.2 min.", "r²SCAN single point, 3 runs (4 atoms, spin-polarised): from 52 s (3,380 k-points) to 1.7 min (4,160 k-points) on 4 vCPUs, summing to 3.6 min.", "r²SCAN single point (16 atoms, 169 k-points, spin-polarised, cell with vacuum): 58 s on 16 vCPUs (AMD EPYC).", "Together these used 4.9 vCPU-hours.", "These runs were for 6 cuts of its faces together."]}}